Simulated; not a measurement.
{"formula": "PdTeI", "space_group": "P4_2/mmc", "property": "electron–phonon coupling and superconductivity", "method": {"name": "Harmonic phonons and their coupling to the electrons by linear response in PBEsol, with spin–orbit coupling, and then the isotropic Eliashberg equations, with an assumed μ* of 0.13, the conventional value (arXiv:cond-mat/9604124), which we take at the phonons' root mean square energy", "program": "dft", "known_error": "In our tests on 11 heavy superconductors it gave 0.4 to 3.4 times the measured transition temperatures, and typically 0.8 times."}, "notes": ["The mesh of phonons stands for a supercell 11 Å wide. The electrons' smearing of 0.4 eV, with which the phonons were calculated, can hide a weak charge-density wave. For the sums over the Fermi surface, the phonons and their coupling were interpolated onto a much denser mesh.", "Our own script gets the gap at 0 K, which is Δ and not 2Δ, from the isotropic transition by Mitrović's fit, the coherence length from that gap, and the penetration depth from λ and the plasma energy, as means over directions for a crystal without defects.", "It's in PBEsol since we don't run r²SCAN's linear response with spin–orbit coupling."], "caution": "Some of these results are doubtful; see the notes after them.", "structure": {"cell": {"a": 7.873, "c": 5.675}, "sites": [["Pd", "4j", 0.2504, 0, 0], ["Te", "4l", 0.2171, 0, 0.5], ["I", "4k", 0.2418, 0.5, 0.5]], "relaxed_in": "r²SCAN+rVV10", "starting_structure": "a calculated one from the Materials Project"}, "values": {"electron_phonon_coupling_lambda": 0.47, "lambda_by_the_element_that_moves": {"Pd": 0.1, "Te": 0.18, "I": 0.19}, "three_lowest_branches_share_of_lambda_percent": 11, "most_strongly_coupled_share_of_the_zone_that_gives_half_of_lambda_percent": 39, "superconducting_temperature_K": 0.41, "superconducting_temperature_at_other_mu_star_K": {"0.10": 0.76, "0.16": 0.19}, "superconducting_temperature_anisotropic_K": 0.45, "superconducting_temperature_by_mcmillans_formula_K": 0.48, "superconducting_temperature_by_allen_and_dynes_formula_K": 0.49, "superconducting_gap_meV": 0.062, "london_penetration_depth_nm": 63, "coherence_length_nm": 1600, "sommerfeld_coefficient_with_phonon_enhancement_mJ_per_K2_per_mol_of_formula_units": 3.5, "states_of_both_spins_at_fermi_level_per_eV_per_atom": 0.34, "plasma_energy_eV": 3.8, "root_mean_square_fermi_speed_1e6_m_per_s": 0.69, "coupling_weighted_logarithmic_mean_phonon_energy_meV": 8.3, "coupling_weighted_root_mean_square_phonon_energy_meV": 11, "lambda_times_mean_square_phonon_energy_meV2": 55, "phonon_energy_below_which_half_of_lambda_lies_meV": 8.5, "highest_phonon_energy_meV": 26}, "ground_state": {"method": "r²SCAN+rVV10", "program": "dft", "energy_above_hull_meV_per_atom": 0, "magnetic_order": "none"}, "notes_on_the_results": {"notes": ["The values aren't for the structure given, but for the one to which it relaxes again in PBEsol without dispersion forces or spin–orbit coupling, where its volume is 1.5% smaller.", "The anisotropic transition temperature is from equations that let the gap vary over the Fermi surface, and follow the density of states away from the Fermi level. At a quarter of that temperature, the middle 90% of the states at the Fermi level have gaps of 0.047 to 0.080 meV, a spread of 49% of their mean. With a transition under 1 K, that spread is unsure, and isn't among the values.", "With an eighth of the points on the mesh for the Fermi surface, λ comes out within 1%, and the transition within 0.1 K. The full mesh's density of states is within 3% of the converged one. The phonons' own mesh wasn't refined. At q = (0, 0, 0.5), q = (0.5, 0, 0) and q = (0.5, 0.5, 0.5) in the reciprocal axes of the cell that is given, where a distortion would double the primitive cell, the phonons are merely interpolated, so an instability there could be missed."]}, "run_times": {"this_property": ["PBEsol single point, 2 runs (12 atoms): 12 s (24 k-points) and 30 s (250 k-points) on 4 vCPUs (Intel Xeon).", "PBEsol relaxation, 2 runs (12 atoms, 5 steps): 12 s (175 k-points) and 19 s (250 k-points) on 16 vCPUs (Intel Xeon).", "PBEsol+SOC DFPT electron–phonon coupling with its ground state, Boltzmann resistivity and Eliashberg equations (12 atoms, 108 k-points, 4-point q-mesh, 2,048-point fine k- and q-mesh): 3.0 h on 60 vCPUs (Intel Xeon).", "Together these used 181 vCPU-hours."]}}